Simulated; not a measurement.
{"formula": "Mo2O2(PO4)(P2O7)", "space_group": "C2/c", "property": "refractive index and optical absorption", "method": {"name": "r²SCAN+U by independent particles, moved to HSE06's gap, without excitons, local fields, phonons or spin–orbit coupling", "program": "dft", "known_error": "We have no test on magnets, and in our tests on 54 other crystals with direct gaps over 1.2 eV, it missed the refractive index measured below the gap by 3% on average."}, "notes": ["In a magnet one shift for all transitions is crude, and those within an ion's own shell, which colour many such crystals, are missing.", "The onsets share the error of HSE06's gap. We have no test on such magnets, and in our tests on 44 magnetic insulators of 3d metals HSE06 missed the measured gap by 0.7 eV on average.", "Coordinates of k are in the reciprocal axes of the conventional cell.", "The remaining notes are on the crystal's structure and ground state.", "r²SCAN+U can choose the wrong magnetic order, or give one to a crystal that really has none."], "caution": "Some of these results are doubtful; see the notes after them.", "structure": {"cell": {"a": 10.637, "b": 14.783, "c": 8.86, "beta": 125.79}, "sites": [["Mo", "8f", 0.2461, 0.0917, 0.1707], ["P", "4e", 0, 0.0078, 0.25], ["P", "8f", 0.0522, 0.2867, 0.9359], ["O", "4e", 0, 0.7668, 0.25], ["O", "8f", 0.066, 0.0511, 0.9223], ["O", "8f", 0.0936, 0.3361, 0.6104], ["O", "8f", 0.1136, 0.2192, 0.0877], ["O", "8f", 0.1285, 0.0671, 0.2735], ["O", "8f", 0.1564, 0.4953, 0.2697], ["O", "8f", 0.1716, 0.3562, 0.9651]], "relaxed_in": "r²SCAN+U (U = 2.7 eV on Mo)", "starting_structure": "a calculated one from the Materials Project"}, "values": {"refractive_index_at_long_wavelengths": 3.45, "electronic_permittivity": 11.9, "refractive_index_at_589_nm": 1.84, "refractive_index_at_589_nm_by_polarisation": {"perpendicular to the bc plane": 1.6, "along b": 1.86, "along c": 2.03}, "birefringence_at_long_wavelengths": 3.068, "birefringence_at_589_nm": 0.437, "abbe_number": null, "onset_of_direct_absorption_at_1_per_μm_eV": 0.27, "onset_above_band_gap_eV": 0.01, "onset_of_direct_absorption_at_10_per_μm_eV": 0.36, "direct_absorption_at_589_nm_per_μm": 0.51, "efficiency_of_an_ideal_solar_cell_0.5_μm_thick_by_direct_absorption_percent": 1.0}, "ground_state": {"method": "r²SCAN+U", "program": "dft", "energy_above_hull_meV_per_atom": 21, "magnetic_order": "ferromagnetic", "kind_of_order_is_decided_in_this_method": false}, "notes_on_the_results": {"notes": ["Every transition is moved up by 0.09 eV, which makes the least direct gap 0.27 eV, as in HSE06. That is also its band gap, to within 0.02 eV.", "The transition across r²SCAN+U's least direct gap, at the zone-boundary point k = (0.5, 0.5, 0), is weak: its Kane energy 2|p|²/m is 0.09 eV, as a mean over polarisations. No transition at that point up to 3.0 eV higher has a mean Kane energy of 1 eV. But absorption is strong just above that gap, so the transition across the least direct gap doesn't describe the edge.", "Some polarisation reaches 1 per μm at 0.27 eV, and each has done so by 2.15 eV. But they don't all reach it at once until 2.35 eV.", "Up to 7 eV, the mean ε₂, smoothed by 0.1 eV, has peaks of 15 at 0.4 eV, 1.1 at 2.5 eV and 2.5 at 4.7 eV.", "Light of 589 nm lies above the direct gap, so the index there is the real part of a complex one, which we haven't tested and which can change fast with the wavelength. The mean index doesn't rise from 656 nm to 486, where it is 1.81 and 1.74, so it has no Abbe number.", "Sunlight (AM1.5G) offers 69.0 mA/cm² above the band gap of 0.26 eV, of which a film 500 nm thick on a mirror, with no reflection at its front, absorbs 28.6. With only the radiative loss of a perfect absorber with that gap, a film's efficiency would be 1.0%.", "Where absorption is strong near so narrow a direct gap, a small error in that gap changes the index greatly, even at long wavelengths. So the index, the permittivity and any birefringence may be far off.", "HSE06 can hold up moments and open a false gap in a compound of a 4d or 5d metal that is really a metal, as many ruthenates and molybdates are.", "The remaining notes are on the crystal's structure and ground state.", "The crystal lies 21 meV per atom above another structure of this formula, one from the Materials Project in space group P2_1/c.", "The magnetic order is undecided, since the lowest states are too close to rank with confidence.", "Where a spin is spread over several atoms, as here, the gap in r²SCAN+U was mostly from a tenth to nearly all of HSE06's in our tests."]}, "run_times": {"this_property": ["HSE06 single point with band energies, 3 runs (36 atoms, 16 k-points, spin-polarised): from 95 s (bands at 6 k-points) to 2.0 min (bands at 7 k-points) on 32 vCPUs (Intel Xeon), summing to 5.5 min.", "PBEsol+U single point, 2 runs (36 atoms, 4 k-points, spin-polarised): 14 to 25 s each on 4 vCPUs (Intel Xeon).", "PBEsol+U search for the lowest filling of the orbitals (36 atoms, 4 k-points, spin-polarised, light settings): 4.5 min on 4 vCPUs (Intel Xeon).", "r²SCAN+U single point with independent-particle optics (36 atoms, 80 k-points, 258 bands, k·p interpolation between the k-points, spin-polarised): 2.4 min on 16 vCPUs (Intel Xeon).", "r²SCAN+U single point with independent-particle optics (36 atoms, 80 k-points, 1 k-point for the optics, 62 empty bands, spin-polarised): 1.8 min on 16 vCPUs (Intel Xeon).", "Together these used 4.4 vCPU-hours."]}}